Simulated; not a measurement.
{"formula": "CsBiIn2Cl6", "space_group": "R3", "property": "refractive index and optical absorption", "method": {"name": "r²SCAN+rVV10 by independent particles, moved to HSE06's gap, without excitons, local fields, phonons or spin–orbit coupling", "program": "dft", "known_error": "In our tests on 54 crystals with direct gaps over 1.2 eV, it missed the refractive index measured below the gap by 3% on average, while Abbe numbers were about a quarter too high, and absorption near the edge was often only half the measured."}, "notes": ["If p, d or f levels of Bi form a band edge, spin–orbit coupling mixes them, which can brighten a weak or forbidden transition, though not one that parity forbids, and can shrink the spread between polarisations.", "The onsets share the error of HSE06's gap. In our tests on 56 compounds of Tl, Pb or Bi, HSE06 without spin–orbit coupling missed the measured gap by 0.5 eV on average, and was usually too wide.", "Coordinates of k are in the reciprocal axes of the conventional cell.", "The remaining notes are on the crystal's structure and ground state.", "Without spin–orbit coupling, the gap in r²SCAN+rVV10 of a compound of Pb, Bi or Po can be far wider than the real one, as it is in PbTe and Bi₂Te₃.", "With spin–orbit coupling a gap in r²SCAN+rVV10 is usually too narrow, so it needn't be nearer the real one than the gap without."], "caution": "Some of these results are doubtful; see the notes after them.", "values": {"refractive_index_at_long_wavelengths": 1.98, "electronic_permittivity": 3.92, "refractive_index_at_589_nm": 2.06, "birefringence_at_long_wavelengths": 0.009, "birefringence_at_589_nm": 0.009, "abbe_number": 16, "onset_of_direct_absorption_at_1_per_μm_eV": 3.59, "onset_above_band_gap_eV": 0.09, "onset_of_direct_absorption_at_10_per_μm_eV": 4.08, "direct_absorption_at_589_nm_per_μm": 0, "efficiency_of_an_ideal_solar_cell_0.5_μm_thick_by_direct_absorption_percent": 0.9}, "structure": {"cell": {"a": 8.128, "c": 17.613}, "sites": [["Cs", "3a", 0, 0, 0], ["Bi", "3a", 0, 0, 0.4598], ["In", "3a", 0, 0, 0.2336], ["In", "3a", 0, 0, 0.7559], ["Cl", "9b", 0.0567, 0.3185, 0.5337], ["Cl", "9b", 0.0313, 0.7676, 0.3557]], "relaxed_in": "r²SCAN+rVV10", "starting_structure": "a calculated one from the Alexandria database"}, "ground_state": {"method": "r²SCAN+rVV10", "program": "dft", "energy_above_hull_meV_per_atom": 160, "magnetic_order": "none"}, "notes_on_the_results": {"notes": ["Every transition is moved up by 0.51 eV, which makes the least direct gap 3.52 eV, as in HSE06. That is also its band gap, to within 0.02 eV.", "The transition across r²SCAN+rVV10's least direct gap, at the zone-boundary point k = (0, 0, 1.5), is forbidden or nearly so: its Kane energy 2|p|²/m is under 0.01 eV. The first transition at that point whose mean Kane energy is 1 eV or more lies 1.43 eV higher.", "Some polarisation reaches 1 per μm at 3.57 eV, and at 3.72 eV all of them do, a spread of 0.15 eV. By axis, it is first reached at 3.57 eV across c and 3.72 eV along c.", "Up to 11 eV, the mean ε₂, smoothed by 0.1 eV, has peaks of 1.8 at 4.2 eV, 6.9 at 5.4 eV, 7.2 at 6.3 eV and 2.1 at 10.2 eV.", "Spin–orbit coupling, which is left out, narrows the least direct gap by 0.76 eV, and may move the onsets by as much. A solar cell's efficiency could be far from this one.", "The remaining notes are on the crystal's structure and ground state.", "The crystal's relaxation moved far from the starting structure."]}, "run_times": {"this_property": ["HSE06 single point with band energies (10 atoms, 3×3×3 k-mesh, bands at 4 k-points): 14 s on 16 vCPUs (AMD EPYC).", "r²SCAN+rVV10 single point with independent-particle optics (10 atoms, 4×4×4 k-mesh, 104 bands, k·p interpolation between the k-points): 58 s on 4 vCPUs (Intel Xeon).", "r²SCAN+rVV10 single point with independent-particle optics (10 atoms, 4×4×4 k-mesh, 1 k-point for the optics, 24 empty bands): 44 s on 4 vCPUs (Intel Xeon).", "Together these used 11 vCPU-minutes."]}}